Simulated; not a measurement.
{"formula": "Rb2TiTeSe2", "space_group": "Cmcm", "property": "electric field gradients and quadrupole couplings", "method": {"name": "r²SCAN+rVV10", "program": "dft", "known_error": "In our tests on 74 crystals, 83 quadrupole couplings of various elements lay typically 10% from the measured ones, and within 25% four times in five, though small ones can be far off."}, "notes": ["The gradients are for atoms at rest. Vzz is the tensor's principal value of largest size. A coupling is the size of eQVzz/h, for the isotope's tabulated quadrupole moment Q (Stone, IAEA, INDC(NDS)-0833, 2021).", "Spin–orbit coupling is left out, which can move the gradients at and beside Te. In our tests it moved some heavy elements' by next to nothing, and Bi's in Bi₂Se₃ by over half.", "The remaining notes are on the crystal's structure and ground state.", "Without spin–orbit coupling, a narrow gap in r²SCAN+rVV10 of a compound of Sb, Te, Hg or Tl can be too wide as well as too narrow."], "caution": "Some of these results are doubtful; see the notes after them.", "values": {"sites": {"Rb": {"Vzz_1e21_V_per_m2": 3.43, "asymmetry": 0.72, "isotope": "87Rb", "quadrupole_coupling_size_MHz": 11.1, "highest_NQR_line_MHz": 6.0}, "Ti": {"Vzz_1e21_V_per_m2": 2.46, "asymmetry": 0.67, "Vzz_axis": "along b (towards a neighbouring Te)", "isotope": "49Ti", "quadrupole_coupling_size_MHz": 14.7, "highest_NQR_line_MHz": 3.0}, "Te": {"Vzz_1e21_V_per_m2": 3.18, "asymmetry": 0.16}, "Se": {"Vzz_1e21_V_per_m2": 4.4, "asymmetry": 0.98}}}, "structure": {"cell": {"a": 12.166, "b": 9.556, "c": 6.814}, "sites": [["Rb", "8g", 0.1606, 0.1807, 0.25], ["Ti", "4c", 0, 0.5737, 0.25], ["Te", "4c", 0, 0.8446, 0.25], ["Se", "8e", 0.3594, 0, 0]], "relaxed_in": "r²SCAN+rVV10", "starting_structure": "a guess, made by putting other elements into another crystal's structure, and relaxing or resizing it with learned potentials"}, "ground_state": {"method": "r²SCAN+rVV10", "program": "dft", "energy_above_hull_meV_per_atom": 0, "magnetic_order": "none"}, "notes_on_the_results": {"notes": ["Where the asymmetry is near 1, Vzz's sign and axis say little.", "The remaining notes are on the crystal's structure and ground state.", "Learned potentials relaxed some other structures of this formula and put them higher, and DFT didn't calculate them, so one may still be lower."]}, "run_times": {"this_property": ["r²SCAN+rVV10 single point with electric field gradients (12 atoms, 90 k-points): 41 s on 4 vCPUs (Intel Xeon)."]}}